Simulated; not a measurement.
{"formula": "CaTiIrO6", "space_group": "P-31c", "property": "refractive index and optical absorption", "method": {"name": "r²SCAN by independent particles, moved to HSE06's gap, without excitons, local fields, phonons or spin–orbit coupling", "program": "dft", "known_error": "We have no test on magnets, and in our tests on 54 other crystals with direct gaps over 1.2 eV, it missed the refractive index measured below the gap by 3% on average."}, "notes": ["Spin–orbit coupling, which is left out, may change the gap and this spectrum.", "The onsets share the error of HSE06's gap. In our one test on a magnet of a 4d or 5d metal HSE06's gap was about 2 eV wider than the measured one, and in 44 magnetic insulators of 3d metals it missed by 0.7 eV on average.", "The remaining notes are on the crystal's structure and ground state.", "With spin–orbit coupling a gap in r²SCAN is usually too narrow, so it needn't be nearer the real one than the gap without.", "The magnetic orders were compared without spin–orbit coupling, which is strong on Ir, and can change which is lowest.", "r²SCAN can choose the wrong magnetic order, or give one to a crystal that really has none."], "caution": "Some of these results are doubtful; see the notes after them.", "structure": {"cell": {"a": 5.121, "c": 10.014}, "sites": [["Ca", "2b", 0, 0, 0], ["Ti", "2c", "1/3", "2/3", 0.25], ["Ir", "2d", "2/3", "1/3", 0.25], ["O", "12i", 0.0049, 0.3695, 0.6443]], "relaxed_in": "r²SCAN", "starting_structure": "a calculated one from the Alexandria database"}, "values": {"refractive_index_at_long_wavelengths": 2.46, "electronic_permittivity": 6.07, "refractive_index_at_589_nm": 3.07, "refractive_index_at_589_nm_by_polarisation": {"across c": 3.27, "along c": 2.61}, "birefringence_at_long_wavelengths": 0.356, "birefringence_at_589_nm": 0.852, "abbe_number": null, "onset_of_direct_absorption_at_1_per_μm_eV": 2.11, "onset_above_band_gap_eV": 0.11, "onset_of_direct_absorption_at_10_per_μm_eV": 2.25, "direct_absorption_at_589_nm_per_μm": 0.96, "efficiency_of_an_ideal_solar_cell_0.5_μm_thick_by_direct_absorption_percent": 19.9}, "ground_state": {"method": "r²SCAN", "program": "dft", "energy_above_hull_meV_per_atom": 39, "magnetic_order": "antiferromagnetic", "kind_of_order_is_decided_in_this_method": false}, "notes_on_the_results": {"notes": ["Every transition is moved up by 1.16 eV, which makes the least direct gap 2.04 eV, as in HSE06. The band gap in HSE06 is 2.00 eV, and without phonons nothing is absorbed between the two.", "The transition across r²SCAN's least direct gap is forbidden or nearly so: its Kane energy 2|p|²/m is under 0.01 eV. No transition at that point up to 3.0 eV higher has a mean Kane energy of 1 eV.", "Some polarisation reaches 1 per μm at 2.05 eV, and at 2.13 eV all of them do, a spread of 0.08 eV. By axis, it is first reached at 2.12 eV across c and 2.06 eV along c.", "Up to 9 eV, the mean ε₂, smoothed, has peaks of 5.8 at 2.5 eV, 5.6 at 3.7 eV, 4.4 at 6.0 eV and 7.2 at 8.8 eV.", "Light of 589 nm lies above the direct gap, so the index there is the real part of a complex one, which we haven't tested and which can change fast with the wavelength. The mean index doesn't rise from 656 nm to 486, where it is 2.80 and 2.76, so it has no Abbe number.", "Sunlight (AM1.5G) offers 14.6 mA/cm² above the band gap of 2.00 eV, of which a film 500 nm thick on a mirror, with no reflection at its front, absorbs 12.8. With only the radiative loss of a perfect absorber with that gap, a film's efficiency would be 19.9%. That is as uncertain as the absorption near the edge.", "The shift exceeds the gap that it corrects, so the strength of the absorption near the edge is uncertain. Where that absorption is strong, the index is uncertain too, even at long wavelengths. In a magnet one shift for all transitions is crude, and those within an ion's own shell, which colour many such crystals, are missing. Its magnetic order, with its orbitals, has less symmetry than the given structure, and so adds to any difference between polarisations. Domains, or warmth, would average that part out. If p, d or f levels of Ir form a band edge, spin–orbit coupling mixes them, which can brighten a weak or forbidden transition, though not one that parity forbids, and can shrink the spread between polarisations.", "The order of its spins splits polarisations that the given structure makes alike, so the spread of the onsets is unsure, and the birefringence may owe something to that order.", "The remaining notes are on the crystal's structure and ground state.", "The magnetic order is undecided, since the states that were compared may fill their orbitals differently.", "The ground state's band edges weren't searched for again with spin–orbit coupling, so its gap with that may be too wide.", "Without a U, the gap in r²SCAN of a compound with moments on an open d shell can be several times too narrow."]}, "run_times": {"this_property": ["HSE06 single point with band energies (36 atoms, 16 k-points, bands at 8 k-points, spin-polarised): 2.6 min on 16 vCPUs (AMD EPYC).", "r²SCAN single point with independent-particle optics, 2 runs (36 atoms, 90 k-points, spin-polarised): 52 s (1 k-point for the optics, 106 empty bands) and 40 min (161 empty bands) on 16 vCPUs (AMD EPYC).", "Together these used 12 vCPU-hours."]}}